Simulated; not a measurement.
{"formula": "CsGdZnTe3", "space_group": "Cmcm", "property": "an insulator's band gap by Slater's half-occupation idea, a semilocal stand-in for GW", "method": {"name": "the DFT-1/2 method, starting from the crystal as relaxed in r²SCAN+rVV10", "program": "VASP 6.6.1; Quantum ESPRESSO 7.5 for the free atoms' tabulated potentials", "run_in": "PBEsol-1/2", "in_general": "Ferreira, Marques and Teles's method (2008) adds to PBEsol the change in an atom's potential on losing half an electron, cut off to give the widest gap. It is self-consistent, without spin–orbit coupling. Against Tran and Blaha's measured gaps (2017), ours average 0.3 eV too wide for 32 semiconductors (at worst 1.0), and too narrow for five wide-gap oxides (0.5), seven wide-gap halides (1.0), and copper(I) oxide and halides (0.9). Quantum ESPRESSO's atomic code gives that change in the potential, and VASP the levels. Our own scripts trim the change, add it to the PAW data, choose the shells and radii, and find the band edges.", "caveats": ["The method is poor for magnets. In our tests the gaps of Fe₂O₃, MnO and NiO lay 0.6, 1.6 and 3.3 eV under the measured ones, Cr₂O₃'s wasn't widened, and CoO's and EuO's stayed closed. Both spins have the same correction here, but Doumont, Tran and Blaha (2019) did little better on the first five with one that depends on the spin. It can also err the other way: ferromagnetic GdN got a least direct gap of 1.9 eV, for a measured optical gap of 0.9 (Trodahl et al., 2007).", "Its base functional and its rule for d shells were kept here partly because the alternatives overshot measured gaps further, and this crystal may have been among those compared."]}, "notes": ["The method is poor for magnets. In our tests the gaps of Fe₂O₃, MnO and NiO lay 0.6, 1.6 and 3.3 eV under the measured ones, Cr₂O₃'s wasn't widened, and CoO's and EuO's stayed closed. Both spins have the same correction here, but Doumont, Tran and Blaha (2019) did little better on the first five with one that depends on the spin. It can also err the other way: ferromagnetic GdN got a least direct gap of 1.9 eV, for a measured optical gap of 0.9 (Trodahl et al., 2007)."], "values": {"band_gap_in_PBEsol-1/2_in_eV": 1.72, "excess_of_the_least_direct_gap_over_the_band_gap_in_PBEsol-1/2_in_eV": 0.02}, "structure": {"cell": {"a": 4.413, "b": 16.711, "c": 11.714}, "sites": [["Cs", "4c", 0, 0.2563, 0.25], ["Gd", "4a", 0, 0, 0], ["Zn", "4c", 0, 0.5403, 0.25], ["Te", "4c", 0, 0.9419, 0.25], ["Te", "8f", 0, 0.376, 0.5592]], "relaxed_in": "r²SCAN+rVV10", "starting_structure": "a measured one from the Crystallography Open Database"}, "notes_on_the_results": {"notes": ["Band gap in PBEsol-1/2, by VASP, on the structure and in the magnetic order that r²SCAN+rVV10 gave: 1.72 eV, indirect. The least direct gap is 1.74 eV. That is in the zone of the magnetic cell, which is twice as large as the crystal's primitive cell and folds its bands.", "In plain PBEsol, the valence top's projection on the atoms' orbitals is 73% Te p and 22% Gd f. Half an electron was taken from Te 5p.", "The radius was scanned on a coarser k-mesh, where plain PBEsol gives a gap of 0.92 eV. With Te 5p's potential cut off at 2.12, 2.47 and 2.90 Å, the gap is 1.54, 1.73 and 1.65 eV, so 2.56 Å was taken, at the peak of a curve through those.", "With the correction, the projection is 84% Te p at the valence top, and 99% Gd f at the conduction bottom.", "Band gap in r²SCAN+rVV10 itself, by our DFT code in the ground state: 1.79 eV, direct.", "Moments within atomic spheres in PBEsol-1/2: Gd 6.95 μB (r²SCAN+rVV10 has 7.02)."]}, "run_times": {"this_calculation": ["VASP, PBEsol-1/2 ground state and band-edge search, with the coarser runs that choose the correction (24 atoms, 12 k-points, spin-polarised): 1.7 h on 16 vCPUs (AMD EPYC)."]}}